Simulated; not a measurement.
{"formula": "Ca3CuIrO6", "space_group": "C2/c", "property": "refractive index and optical absorption", "method": {"name": "r²SCAN by independent particles, moved to HSE06's gap, without excitons, local fields, phonons or spin–orbit coupling", "program": "dft", "known_error": "We have no test on magnets, and in our tests on 54 other crystals with direct gaps over 1.2 eV, it missed the refractive index measured below the gap by 3% on average."}, "notes": ["Spin–orbit coupling, which is left out, may change the gap and this spectrum.", "The onsets share the error of HSE06's gap. In our tests on 44 magnetic insulators of 3d metals, HSE06 missed the measured gap, mostly an edge of absorption, by 0.7 eV on average, and was usually too wide.", "Coordinates of k are in the reciprocal axes of the conventional cell.", "The remaining notes are on the crystal's structure and ground state.", "r²SCAN binds monovalent Cu in oxides too weakly against divalent Cu and the metal, by about 0.1 eV for each Cu atom in our test against measurement. So it makes Cu₂O unstable against CuO and Cu, though the real one is stable.", "The ground state's two gaps alone don't show whether spin–orbit coupling has inverted the bands.", "With spin–orbit coupling a gap in r²SCAN is usually too narrow, unless the bands are inverted, so it needn't be nearer the real one than the gap without.", "The magnetic orders were compared without spin–orbit coupling, which is strong on Ir, and can change which is lowest.", "r²SCAN can choose the wrong magnetic order, or give one to a crystal that really has none."], "caution": "Some of these results are doubtful; see the notes after them.", "structure": {"cell": {"a": 8.982, "b": 9.308, "c": 6.458, "beta": 89.89}, "sites": [["Ca", "4e", 0, 0.0994, 0.25], ["Ca", "8f", 0.1887, 0.4228, 0.3775], ["Cu", "4e", 0, 0.6836, 0.25], ["Ir", "4c", 0.25, 0.25, 0], ["O", "8f", 0.0541, 0.3482, 0.0426], ["O", "8f", 0.1428, 0.0685, 0.934], ["O", "8f", 0.2154, 0.3183, 0.7054]], "relaxed_in": "r²SCAN", "starting_structure": "a measured one from the Crystallography Open Database"}, "values": {"refractive_index_at_long_wavelengths": 2.32, "electronic_permittivity": 5.4, "refractive_index_at_589_nm": 2.44, "refractive_index_at_589_nm_by_polarisation": {"along b": 1.96, "at 45° from c": 2.25, "at 45° from a": 3.06}, "birefringence_at_long_wavelengths": 0.274, "birefringence_at_589_nm": 1.101, "abbe_number": null, "onset_of_direct_absorption_at_1_per_μm_eV": 1.6, "onset_above_band_gap_eV": 0.02, "onset_of_direct_absorption_at_10_per_μm_eV": 1.75, "direct_absorption_at_589_nm_per_μm": 25, "efficiency_of_an_ideal_solar_cell_0.5_μm_thick_by_direct_absorption_percent": 29.9}, "ground_state": {"method": "r²SCAN", "program": "dft", "energy_above_hull_meV_per_atom": 38, "magnetic_order": "antiferromagnetic"}, "notes_on_the_results": {"notes": ["Every transition is moved up by 1.26 eV, which makes the least direct gap 1.59 eV, as in HSE06. That is also its band gap.", "The transition across r²SCAN's least direct gap, at the zone-boundary point k = (0, 1, 0), is forbidden or nearly so: its Kane energy 2|p|²/m is under 0.01 eV. No transition at that point up to 3.0 eV higher has a mean Kane energy of 1 eV.", "The polarisations' onsets lie close together: their spread, from where one reaches 1 per μm to where all do, is 0.05 eV.", "Up to 9 eV, the mean ε₂, smoothed, has peaks of 3.5 at 2.1 eV, 1.9 at 4.1 eV and 5.9 at 7.5 eV.", "Light of 589 nm lies above the direct gap, so the index there is the real part of a complex one, which we haven't tested and which can change fast with the wavelength. The mean index doesn't rise from 656 nm to 486, where it is 1.95 and 1.79, so it has no Abbe number.", "Sunlight (AM1.5G) offers 26.0 mA/cm² above the band gap of 1.59 eV, of which a film 500 nm thick on a mirror, with no reflection at its front, absorbs 25.2. With only the radiative loss of a perfect absorber with that gap, a film's efficiency would be 29.9%. That is as uncertain as the absorption near the edge.", "The shift exceeds the gap that it corrects, so the strength of the absorption near the edge is uncertain. Where that absorption is strong, the index is uncertain too, even at long wavelengths. In a magnet one shift for all transitions is crude, and those within an ion's own shell, which colour many such crystals, are missing. Its magnetic order, with its orbitals, has less symmetry than the given structure, and so adds to any difference between polarisations. Domains, or warmth, would average that part out. If p, d or f levels of Ir form a band edge, spin–orbit coupling mixes them, which can brighten a weak or forbidden transition, though not one that parity forbids.", "HSE06 can hold up moments and open a false gap in a compound of a 4d or 5d metal that is really a metal, as many ruthenates and molybdates are.", "The remaining notes are on the crystal's structure and ground state.", "Without a U, the gap in r²SCAN of a compound with moments on an open d shell can be several times too narrow."]}, "run_times": {"this_property": ["HSE06 single point with band energies (22 atoms, 32 k-points, bands at 1 k-point, spin-polarised): 2.2 min on 16 vCPUs (AMD EPYC).", "r²SCAN single point with independent-particle optics, 2 runs (22 atoms, 144 k-points, spin-polarised): 2.3 min (1 k-point for the optics, 66 empty bands) and 21 min (101 empty bands) on 16 vCPUs (AMD EPYC).", "Together these used 6.8 vCPU-hours."]}}